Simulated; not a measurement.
{"formula": "Mn3Ni12Zn", "space_group": "P4/mmm", "property": "magnetocrystalline anisotropy and orbital moments", "method": {"name": "r²SCAN with spin–orbit coupling, in the projected form, by second variation, summed by tetrahedra", "program": "dft", "known_error": "On 20 ferromagnetic metals in our tests, given their measured structures and orders, it had the measured easy direction for 16 and the anisotropy constant within a factor of two for 10, but another order can reverse its sign. r²SCAN has no unique form for spins that can tilt. On 60 random magnets with small cells, in the DFT code but with smearing, older PAW data and coarser k-meshes, the spin–orbit part in its multicollinear form, which we trust less, differed from the projected form's by a median of 21%, and had the other sign for 6. In the projected form, second variation came within 10% of self-consistent runs for 56 of the 58 of those that had both."}, "notes": ["The anisotropy is for 0 K, and includes the dipolar energy. We haven't tested the orbital moments against measurements.", "An element's sites are numbered as they come in the structure.", "The remaining notes are on the crystal's structure and ground state.", "r²SCAN can give a metal moments that are too large, or that the real one lacks, and can choose the wrong order."], "structure": {"cell": {"a": 3.545, "c": 14.143}, "sites": [["Mn", "1a", 0, 0, 0], ["Mn", "2g", 0, 0, 0.2512], ["Ni", "1c", 0.5, 0.5, 0], ["Ni", "1d", 0.5, 0.5, 0.5], ["Ni", "2h", 0.5, 0.5, 0.2511], ["Ni", "4i", 0, 0.5, 0.1254], ["Ni", "4i", 0, 0.5, 0.3761], ["Zn", "1b", 0, 0, 0.5]], "relaxed_in": "r²SCAN", "starting_structure": "a calculated one from the Alexandria database"}, "values": {"anisotropy_constant_MJ_per_m3": -0.066, "anisotropy_energy_meV_per_magnetic_atom": -0.0052, "easy_plane_at_right_angles_to": "c", "direction_is_clear_of_the_k_point_error": true, "field_that_turns_it_out_of_the_plane_T": 0.14, "spin_magnetisation_T": 1.17, "orbital_moments_μB": {"spins along c": {"Mn1": 0.012, "Mn2": 0.013, "Ni1": 0.039, "Ni2": 0.036, "Ni3": 0.036, "Ni4": 0.038, "Ni5": 0.031}, "spins along a": {"Mn1": 0.012, "Mn2": 0.013, "Ni1": 0.04, "Ni2": 0.032, "Ni3": 0.035, "Ni4": 0.037, "Ni5": 0.031}}}, "ground_state": {"method": "r²SCAN", "program": "dft", "energy_above_hull_meV_per_atom": 6, "magnetic_order": "ferromagnetic"}, "notes_on_the_results": {"notes": ["Spin–orbit coupling is added to the collinear state by second variation. In r²SCAN the spin moments within atomic spheres are Mn1 3.53, Mn2 3.52, Ni1 0.78, Ni2 0.47, Ni3 0.73, Ni4 0.76, Ni5 0.59, Zn −0.04 μB. The magnetic atoms are taken to be those of Mn1, Mn2, Ni1, Ni3, Ni4 and Ni5.", "The spins lie in the plane at right angles to c. Along c they cost 0.0052 meV per magnetic atom more, so K = −0.066 MJ/m³, to within about 0.019 from the k-points and how they are summed.", "In meV per magnetic atom, the energy along a less that along c is made of −0.0006 from spin–orbit coupling in second variation with smearing, +0.0030 from removing the smearing and −0.0077 from the dipolar fields between the atoms (without a sample's shape). Half the change in each element's spin–orbit energy is Mn +0.0001, Ni −0.0010, Zn +0.0002. That splits what two elements cause together equally between them, and would add up to the first part if second order were exact. The shares leave out what removing the smearing adds, so they are at best a rough guide to which element causes the anisotropy.", "Orbital moments are means over a site's atoms, projected on orthogonalised (Löwdin) atomic orbitals, in second variation, and positive where parallel to the atom's spin.", "As a magnet it has no easy axis, and so no magnetic hardness.", "The dipolar part is summed over the spin density of the run without spin–orbit coupling. It leaves out each atom's field on itself, taking an atom to be all the points that lie nearest to it.", "In its projected form, r²SCAN sees the spin density only along the direction that is being tested, so a tilt of the spins away from that direction has no exchange field.", "The finest k-mesh has 2,904 points. The directions' energies are summed on it by tetrahedra, which have no smearing but converge more slowly with the k-mesh. The density, the spin and orbital moments and the elements' shares have a Gaussian smearing of 0.1 eV. The PAW data and the cutoff, of 528 eV, are the defaults of the DFT code."]}, "run_times": {"this_property": ["r²SCAN single point (16 atoms, 363 k-points, spin-polarised): 14 s on 8 vCPUs (AMD EPYC).", "NumPy and SciPy, dipolar sum over the spin density: 3 s on 8 vCPUs (AMD EPYC).", "r²SCAN single point with force-theorem magnetic anisotropy, continued from the converged state (16 atoms, 363 k-points, 2,904-point k-mesh for the non-self-consistent bands, spin-polarised): 3.7 min on 8 vCPUs (AMD EPYC).", "Together these used 32 vCPU-minutes."]}}